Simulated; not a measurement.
{"formula": "KYCrCl6", "space_group": "C2/c", "property": "effective masses", "method": {"name": "r²SCAN+U+rVV10 without spin–orbit coupling or phonons, as the bare bands' conductivity masses, averaged over each edge's carriers at 300 K", "program": "The DFT code and BoltzTraP2 26.3.1"}, "notes": ["A carrier's mass is the harmonic mean over directions.", "The distance to the next band is the least at one k-point, among the states within 0.1 eV of the edge.", "A density-of-states mass is that of one band with both spins which would hold as many carriers.", "The moments are held in their order, which a real crystal may have lost at 300 K. Another order, even of nearly the same energy, can halve or double a heavy mass.", "Values are capped at 50 mₑ. A heavier mass is only rough, and the interpolation's noise can make it far too light.", "These masses can depend strongly on the U, and with the same U two codes differed by a quarter in one of our tests. Real carriers in such a crystal may hop as small polarons, which are left out.", "Coordinates of k are in the reciprocal axes of the conventional cell.", "The remaining notes are on the crystal's structure and ground state.", "In our tests on five chlorides and bromides, the gap in r²SCAN with a U was up to 1.5 eV too narrow.", "r²SCAN+U+rVV10 can choose the wrong magnetic order, or give one to a crystal that really has none.", "With a U, an order of the d orbitals can distort a crystal far more than it really does."], "caution": "Some of these results are doubtful; see the notes after them.", "structure": {"cell": {"a": 6.854, "b": 11.263, "c": 13.393, "beta": 92.72}, "sites": [["K", "4a", 0, 0, 0], ["Y", "4e", 0, 0.3332, 0.25], ["Cr", "4e", 0, 0.6728, 0.25], ["Cl", "8f", 0.1287, 0.4816, 0.8595], ["Cl", "8f", 0.1742, 0.1785, 0.8515], ["Cl", "8f", 0.1844, 0.1888, 0.3701]], "relaxed_in": "r²SCAN+U+rVV10 (U = 1 eV on Cr)", "starting_structure": "a calculated one from the Alexandria database"}, "values": {"electron_mass_mₑ": 37, "electron_masses_by_direction_mₑ": {"along b": 23, "at 27° from [101]": 32, "at 9° from [10−1]": "over 50"}, "electron_density_of_states_mass_mₑ": 11, "effective_density_of_conduction_states_at_300_K_per_cm3": 9.6e+20, "conduction_bottom_at": "zone-boundary point k = (0, 1, 0)", "distance_to_the_next_conduction_band_of_its_spin_eV": 0.0, "distance_to_the_conduction_bottom_of_the_other_spin_eV": 1.48, "hole_mass_mₑ": "over 50", "hole_masses_by_direction_mₑ": {"at 16° from a": 45, "along b": "over 50", "at 16° from the normal to the ab plane": "over 50"}, "hole_density_of_states_mass_mₑ": 12, "effective_density_of_valence_states_at_300_K_per_cm3": 1e+21, "valence_top_at": "Γ", "distance_to_the_next_valence_band_of_its_spin_eV": 0.0, "distance_to_the_valence_top_of_the_other_spin_eV": 2.44}, "ground_state": {"method": "r²SCAN+U+rVV10", "program": "dft", "energy_above_hull_meV_per_atom": 33, "magnetic_order": "ferromagnetic", "kind_of_order_is_decided_in_this_method": false}, "notes_on_the_results": {"notes": ["Electrons, whose edge lies at the zone-boundary point k = (0, 1, 0): 23.1 mₑ along b, 32.2 at 27° from [101] and 130 at 9° from [10−1], with a harmonic mean of 36.5. Their density-of-states mass, that of one band with both spins which would hold as many carriers as all their valleys do, is 11.3 mₑ. At the edge's own wavevector, the next band of its spin lies 0.05 eV higher. Among the states within 0.1 eV of the edge, that vertical distance falls to zero. The other spin's edge lies about 1.48 eV higher.", "Holes, whose edge lies at Γ: 45.1 mₑ at 16° from a, 63 along b and 200 at 16° from the normal to the ab plane, with a harmonic mean of 70. Their density-of-states mass, that of one band with both spins which would hold as many carriers as all their valleys do, is 11.7 mₑ. At the edge's own wavevector, the next band of its spin lies 0.03 eV lower. Among the states within 0.1 eV of the edge, that vertical distance falls to zero. The other spin's edge lies about 2.44 eV lower.", "The gap of these bands, 1.59 eV, is well under HSE06's, 3.30, but HSE06 can overstate the gaps of such compounds, so either may be the nearer.", "The remaining notes are on the crystal's structure and ground state.", "The crystal's relaxation began in space group P-31c with 18 atoms in the primitive cell, and didn't keep that symmetry.", "The magnetic order is undecided, since the lowest states are too close to rank with confidence."], "on_the_method": {"known_error": "We have no test on magnets or on bands as narrow as its electrons' and holes', whose masses depend strongly on the functional and the U, and whose real carriers often hop as small polarons."}}, "run_times": {"this_property": ["r²SCAN+U+rVV10 single point with band energies, 4 runs (18 atoms, 96 k-points, spin-polarised): from 28 s (bands at 39 k-points) to 3.0 min (bands at 320 k-points) on 16 vCPUs (Intel Xeon), summing to 6.5 min.", "BoltzTraP2, band interpolation and Boltzmann transport (18 atoms, 4 bands, 69 irreducible k-points): 3 s on 4 vCPUs (AMD EPYC).", "Together these used 1.8 vCPU-hours."]}}